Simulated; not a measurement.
{"formula": "LaGaTeO6", "space_group": "P-31c", "property": "elastic stiffness", "method": {"name": "r²SCAN, from the stresses under strains of about 1% with the atoms relaxed, at 0 K", "program": "dft", "known_error": "In our tests of r²SCAN on semiconductors and insulators without moments, the bulk modulus was typically 6% from the measured one (167 crystals), and the shear modulus 4%, mostly too high (57)."}, "notes": ["The constants are the independent ones, in Voigt's notation, with x along a and y in the plane of a and b.", "The first three moduli are a polycrystal's, as Hill's means of Reuss's and Voigt's bounds, and they give the sound speeds and the Debye temperature. The hydrostatic bulk modulus is a single crystal's, in the limit of zero pressure. The minimum conductivity is Cahill's estimate of what vibrations alone would carry in the same solid fully disordered, at high temperature, and isn't the crystal's.", "An elastically stable crystal can still have unstable vibrations.", "The values leave out spin–orbit coupling.", "The remaining notes are on the crystal's structure and ground state.", "The gap in r²SCAN is typically 20 to 30% too narrow, by our tests."], "values": {"bulk_modulus_GPa": 146, "shear_modulus_GPa": 59.7, "young_modulus_GPa": 158, "poisson_ratio": 0.32, "elastically_stable": true, "elastic_constants_GPa": {"C11": 263, "C12": 124, "C13": 94.2, "C33": 189, "C44": 60.6, "C15": 27.4}, "density_g_per_cm3": 5.96, "hydrostatic_bulk_modulus_GPa": 143, "bulk_modulus_bounds_GPa": [143, 149], "shear_modulus_bounds_GPa": [54.6, 64.8], "universal_anisotropy_index": 0.97, "bulk_over_shear_modulus": 2.44, "young_moduli_along_x_y_z_GPa": [164, 164, 143], "linear_compressibilities_along_x_y_z_per_TPa": [1.71, 1.71, 3.59], "longitudinal_sound_speed_km_per_s": 6.15, "transverse_sound_speed_km_per_s": 3.17, "mean_sound_speed_km_per_s": 3.55, "debye_temperature_K": 445, "minimum_lattice_thermal_conductivity_W_per_m_K": 1.2}, "structure": {"cell": {"a": 5.154, "c": 10.475}, "sites": [["La", "2b", 0, 0, 0], ["Ga", "2c", "1/3", "2/3", 0.25], ["Te", "2d", "2/3", "1/3", 0.25], ["O", "12i", 0.0083, 0.3773, 0.646]], "relaxed_in": "r²SCAN", "starting_structure": "a calculated one from the Alexandria database"}, "ground_state": {"method": "r²SCAN", "program": "dft", "energy_above_hull_meV_per_atom": 0, "magnetic_order": "none"}, "run_times": {"this_property": ["r²SCAN relaxation in a fixed cell for the elastic constants, 5 runs (18 atoms, 108 k-points): from 8 s (1 step) to 28 s (6 steps) on 16 vCPUs (AMD EPYC), summing to 83 s."]}}